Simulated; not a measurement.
{"formula": "Rb2Hg3I8", "space_group": "Cm", "property": "electric field gradients and quadrupole couplings", "method": {"name": "r²SCAN+rVV10", "program": "dft", "known_error": "These runs use's own PAW data, which differ from the ground state's."}, "notes": ["The gradients are for atoms at rest. Vzz is the tensor's principal value of largest size. A coupling is the size of eQVzz/h, for the isotope's tabulated quadrupole moment Q (Stone, IAEA, INDC(NDS)-0833, 2021). A site's number counts its element's sites in the structure's order.", "Spin–orbit coupling is left out, which can move the gradients at and beside Hg and I. In our tests it moved some heavy elements' by next to nothing, and Bi's in Bi₂Se₃ by over half.", "The remaining notes are on the crystal's structure and ground state.", "The gap of a halide in r²SCAN+rVV10 is typically 25 to 35% too narrow, by our tests.", "With spin–orbit coupling a gap in r²SCAN+rVV10 is usually too narrow, so it needn't be nearer the real one than the gap without."], "caution": "Some of these results are doubtful; see the notes after them.", "structure": {"cell": {"a": 7.245, "b": 21.407, "c": 7.659, "beta": 108.95}, "sites": [["Rb", "4b", 0, 0.1374, 0], ["Hg", "2a", 0.1449, 0, 0.495], ["Hg", "4b", 0.3494, 0.1927, 0.6168], ["I", "2a", 0.2375, 0, 0.8669], ["I", "2a", 0.8189, 0, 0.1964], ["I", "4b", 0.0045, 0.3099, 0.9937], ["I", "4b", 0.4259, 0.0929, 0.419], ["I", "4b", 0.4256, 0.3139, 0.4926]], "relaxed_in": "r²SCAN+rVV10", "starting_structure": "a guess, made by putting other elements into another crystal's structure, and relaxing or resizing it with learned potentials"}, "values": {"sites": {"Rb": {"Vzz_1e21_V_per_m2": 2.51, "asymmetry": 0.44, "isotope": "87Rb", "quadrupole_coupling_size_MHz": 8.1, "highest_NQR_line_MHz": 4.18}, "Hg1": {"Vzz_1e21_V_per_m2": -31.3, "asymmetry": 0.61, "Vzz_axis": "at 20° to its shortest bond (to I)", "isotope": "201Hg", "quadrupole_coupling_size_MHz": 293, "highest_NQR_line_MHz": 155}, "Hg2": {"Vzz_1e21_V_per_m2": -15.7, "asymmetry": 0.76, "Vzz_axis": "at 24° to its shortest bond (to I)", "isotope": "201Hg", "quadrupole_coupling_size_MHz": 147, "highest_NQR_line_MHz": 80.3}, "I1": {"Vzz_1e21_V_per_m2": 62.1, "asymmetry": 0.06, "isotope": "127I", "quadrupole_coupling_size_MHz": 1033, "highest_NQR_line_MHz": 310}, "I2": {"Vzz_1e21_V_per_m2": 64.8, "asymmetry": 0.06, "isotope": "127I", "quadrupole_coupling_size_MHz": 1078, "highest_NQR_line_MHz": 323}, "I3": {"Vzz_1e21_V_per_m2": 56.2, "asymmetry": 0.1, "isotope": "127I", "quadrupole_coupling_size_MHz": 935, "highest_NQR_line_MHz": 280}, "I4": {"Vzz_1e21_V_per_m2": 40.4, "asymmetry": 0.86, "isotope": "127I", "quadrupole_coupling_size_MHz": 672, "highest_NQR_line_MHz": 182}, "I5": {"Vzz_1e21_V_per_m2": -34.2, "asymmetry": 0.43, "isotope": "127I", "quadrupole_coupling_size_MHz": 570, "highest_NQR_line_MHz": 165}}}, "ground_state": {"method": "r²SCAN+rVV10", "program": "dft", "energy_above_hull_meV_per_atom": 2, "magnetic_order": "none"}, "notes_on_the_results": {"notes": ["We haven't compared a gradient at Hg1 and Hg2 with measurement, so the known error doesn't cover it.", "Where the asymmetry is near 1, Vzz's sign and axis say little."]}, "run_times": {"this_property": ["r²SCAN+rVV10 single point with electric field gradients (13 atoms, 75 k-points): 80 s on 4 vCPUs (Intel Xeon)."]}}